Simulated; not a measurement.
{"title": "On α-AlF₃(01-12) at its fivefold site, one Al atom takes 3 SCH₃ in exchange for the surface's halide", "sort": "ligand exchange", "process": "A model of a step in thermal atomic layer etching. Materials and reagents are varied systematically, so this pair needn't be a known or workable etch.", "surface": "α-AlF₃(01-12) at its fivefold site. The reacting atom is one of the top Al atoms, chosen for its low coordination. It starts with 5 F as neighbours, of which no F is terminal.", "notation": "Each energy is that of its equation's right side less the left, so it's negative where energy is released. What isn't in square brackets is a gas.", "series": [{"series": "On fluorides and fluorinated surfaces, a metal atom takes 3 SCH₃ in exchange for the surface's halide", "what_changes": "the surface", "here": "α-AlF₃(01-12) at its fivefold site"}, {"series": "On surfaces of AlF₃, a metal atom takes 3 SCH₃ in exchange for the surface's halide", "what_changes": "the face or the site", "here": "α-AlF₃(01-12) at its fivefold site"}, {"series": "On α-AlF₃(01-12) at its fivefold site, one Al atom takes 3 of an anionic ligand in exchange for the surface's halide", "what_changes": "the ligand", "here": "SCH₃"}, {"series": "On α-AlF₃(01-12) at its fivefold site, one Al atom takes one SCH₃ after another", "what_changes": "their number", "here": 3}, {"series": "On fluorides and fluorinated surfaces, a metal atom takes as many SCH₃ as its valence", "what_changes": "the surface", "here": "α-AlF₃(01-12) at its fivefold site"}], "method": {"slab": "The slab was cut from the crystal, at r²SCAN+rVV10's lattice, as a stoichiometric and nonpolar one whose ending the learned potential PET-MAD chose. Both its sides were relaxed in r²SCAN+rVV10 before its lowest atoms were held. For this record DFT relaxed all but the 56 held atoms of the slab's 192 (Al₄₈F₁₄₄), in a periodic cell of 13.87 by 13.87 Å at 88° (1.92 nm²) that is 30 Å high.", "dft": "Plane-wave PAW DFT in our DFT code, with a cutoff of 570 eV (around which the plane waves fade out), the Γ point alone, Gaussian smearing of 0.02 eV and a dipole correction. Each gas is one molecule in a box, at the same cutoff. Structures were converged on r²SCAN+rVV10's own forces, to 0.03 eV/Å unless a doubt says otherwise, by our optimiser, in which a learned potential only chooses the next point. Each energy is then a single point with a search for lower electronic states, magnetic ones included. The values in HSE06-D3(BJ), rev-vdW-DF2, RPBE and ωB97M-V are such single points on r²SCAN+rVV10's structures, and not those methods' own minima or saddles. RPBE has no dispersion term, so can put a state that dispersion binds, as it does a large adsorbed molecule, far too high.", "search": "Each changed surface was searched with the potential PET-MAD-S 1.6, learned from r²SCAN without spin, with D3(BJ) added, in 432 to 576 relaxations from random starts, short hot dynamics, ligands placed anew and hops of anions. Only forms in which every ligand is whole and bonded to the reacting atom, and no other metal atom has moved by over 1.6 Å, were counted. Those counts include a deeper search, from new starts and with more moves of anions, for the surface with 2 SCH₃ on its Al atom and 2 F fewer, the surface with 3 SCH₃ on its Al atom and 3 F fewer and the surface without its Al atom and 3 F. The vacancy was also searched without the limit on moves. More starts were then made from these states' forms and their relatives' (with other ligands, or more or fewer, on this slab or a like one), and most were first relaxed and ranked with a second learned potential. Such a start led DFT to the given form of [the surface without its Al atom and 3 F, with its other metal atoms free to change sites]. This record's counts and times leave out that ranking, and the starts that weren't kept. Molecules' shapes and spins were searched with the learned potential OrbMol-v2. DFT relaxed the lowest one or few of each, and its own lowest is given. A lower form may exist.", "crystal": "The bulk crystal is AlF₃ in the space group R-3c, relaxed in r²SCAN+rVV10, with a 5×5×5 mesh of k-points."}, "known_errors": ["This sort missed our check against the temperatures at which chlorosilanes and TiCl₄ begin to etch fluoride powders, which tests only an order. Over 17 cases, the energy of an atom's whole removal from one flat face in r²SCAN+rVV10 put 28 of 38 like pairs (74%) in the measured order, where the mark was 75% and chance gives 50%. Those cases rest on seven slabs, and no other ligand or sort of surface was tested.", "A search with twice the effort and another seed led DFT to a form of one of the changed surfaces over 0.1 eV lower in 11 of 46 repeated cases (by up to 1.33 eV). Those repeats were made without any deeper search. On halides, slabs with 1.5 to 2.1 times the atoms changed 12 cases' energies by 0.076 eV on average (2.1% of their mean size), and by at most 0.22. VASP, on the same structures and where it found the same total moments, changed 26 cases' energies by 0.035 eV on average (1.3% of their mean size), and by at most 0.18. A finer k-mesh changed 24 cases' energies by 0.007 eV on average (0.2% of their mean size), and by at most 0.08.", "With two or more ligands on the atom, one search alone can miss a far lower form. ", "Molecules and crystals passed our check of the changes between like cases, against measured or tabulated enthalpies, which include the vibrations that these energies lack. r²SCAN+rVV10's mean errors, with their shares of the enthalpies' mean size, were 0.17 eV (5%) for 19 sublimations of halides, 0.10 eV (9%) for 13 gaseous dimers and adducts, 0.31 eV (33%) for 9 gas reactions that each exchange two to four F for Cl (half of it from InF₃ alone) and 0.33 eV (35%) for 4 reactions that form gaseous acetylacetonates. In the first two groups its values mostly lie above the enthalpies. On r²SCAN+rVV10's structures the four shares were 4, 8, 50 and 52% in HSE06-D3(BJ); 11, 10, 39 and 46% in rev-vdW-DF2; 43, 42, 41 and 53% in RPBE; 4, 5, 35 and 24% in ωB97M-V.", "Energies are electronic ones, extrapolated to no smearing, with no zero-point, thermal or entropy terms and no spin–orbit coupling. They hold for this slab and coverage, and the slab's size wasn't varied for this case.", "These are differences between minima. No barrier was calculated, nor any decomposition of the ligands, and each gas is the one written molecule, though some would condense or form larger ones."], "values": [{"quantity": "energy to take up the last ligand from its acid", "definition": "[the surface with 2 SCH₃ on its Al atom and 2 F fewer] + CH₃SH → [the surface with 3 SCH₃ on its Al atom and 3 F fewer] + HF", "eV": {"r²SCAN+rVV10": 2.1, "HSE06-D3(BJ)": 1.85, "rev-vdW-DF2": 1.87, "RPBE": 1.96, "ωB97M-V": 2.05}, "agreement": "The 4 methods with dispersion agree on the sign, and span 0.25 eV, or 12% of r²SCAN+rVV10's value. RPBE, without dispersion, has the same sign as r²SCAN+rVV10."}, {"quantity": "energy for the atom to leave with its ligands", "definition": "[the surface with 3 SCH₃ on its Al atom and 3 F fewer] → [the surface without its Al atom and 3 F] + Al(SCH₃)₃", "eV": {"r²SCAN+rVV10": 4.0, "HSE06-D3(BJ)": 3.77, "rev-vdW-DF2": 3.32, "RPBE": 0.86, "ωB97M-V": 3.9}, "agreement": "The 4 methods with dispersion agree on the sign, and span 0.68 eV, or 17% of r²SCAN+rVV10's value. RPBE, without dispersion, has the same sign as r²SCAN+rVV10."}, {"quantity": "energy for the atom to leave as its plain halide", "definition": "[the starting surface] → [the surface without its Al atom and 3 F] + AlF₃", "eV": {"r²SCAN+rVV10": 5.7, "HSE06-D3(BJ)": 5.23, "rev-vdW-DF2": 4.76, "RPBE": 3.24, "ωB97M-V": 5.46}, "agreement": "The 4 methods with dispersion agree on the sign, and span 0.94 eV, or 16% of r²SCAN+rVV10's value. RPBE, without dispersion, has the same sign as r²SCAN+rVV10."}, {"quantity": "energy of the whole removal from this site", "definition": "[the starting surface] + 3 CH₃SH → [the surface without its Al atom and 3 F] + Al(SCH₃)₃ + 3 HF", "eV": {"r²SCAN+rVV10": 7.96, "HSE06-D3(BJ)": 7.18, "rev-vdW-DF2": 6.97, "RPBE": 5.46, "ωB97M-V": 7.76}, "agreement": "The 4 methods with dispersion agree on the sign, and span 0.99 eV, or 12% of r²SCAN+rVV10's value. RPBE, without dispersion, has the same sign as r²SCAN+rVV10."}, {"quantity": "energy of the vacancy's healing", "definition": "[the surface without its Al atom and 3 F] → [the surface without its Al atom and 3 F, with its other metal atoms free to change sites]", "eV": {"r²SCAN+rVV10": -0.71, "HSE06-D3(BJ)": -0.54, "rev-vdW-DF2": -0.72, "RPBE": -0.78, "ωB97M-V": -0.74}, "agreement": "The 4 methods with dispersion agree on the sign, and span 0.20 eV, or 28% of r²SCAN+rVV10's value. RPBE, without dispersion, has the same sign as r²SCAN+rVV10."}, {"quantity": "energy of the whole removal from the bulk crystal", "definition": "[one Al atom's share of the bulk crystal] + 3 CH₃SH → Al(SCH₃)₃ + 3 HF", "eV": {"r²SCAN+rVV10": 5.7, "HSE06-D3(BJ)": 5.09, "rev-vdW-DF2": 5.04, "RPBE": 4.04, "ωB97M-V": 5.55}, "agreement": "The 4 methods with dispersion agree on the sign, and span 0.66 eV, or 12% of r²SCAN+rVV10's value. RPBE, without dispersion, has the same sign as r²SCAN+rVV10."}], "notes": ["In the search for the surface with 2 SCH₃ on its Al atom and 2 F fewer, the learned potential met a form 0.28 eV below its own lowest, in which a ligand was no longer bonded to the reacting atom, and which DFT didn't calculate. That form was passed over, so the state may be metastable.", "In the search for the surface with 3 SCH₃ on its Al atom and 3 F fewer, the learned potential met a form 1.76 eV below its own lowest, in which a ligand was no longer bonded to the reacting atom, and which DFT didn't calculate. That form was passed over, so the state may be metastable.", "With 3 SCH₃, 1 of the surface's own F has gone to a new site, and that state's energy includes this, on which the methods can differ much.", "The energies of leaving and removal are to the vacancy at the atom's own site. Adding the energy of healing gives them once its neighbours have moved."], "states": {"about": "All of these are r²SCAN+rVV10's, unless a key names another method. An atom's number is its place in the cell, and a bonded neighbour is any atom within about 1.3 times the sum of the covalent radii. A slab's gap and edges are those of the whole thin slab at its k-points, surface states and underside included, so they aren't the material's own. Where a molecule has no bound empty level, its LUMO is a state of its box. The dipole is the whole cell's, and is positive where its positive end is on top. Numbers differ from state to state. Positions are those of the reacting atom, its ligands and their bonded neighbours, or of the atoms around a vacancy, with the vacuum along +z.", "each": [{"state": "the starting surface", "formula": "Al₄₈F₁₄₄", "bonded_neighbours_Å": {"Al16": "F102 1.73, F103 1.75, F101 1.76, F100 1.76, F104 1.76"}, "bonds_that_tie_it_to_the_surface_Å": {"Al16": [1.73, 1.75, 1.76, 1.76, 1.76]}, "bader_charges_e": {"Al16": 2.66}, "gap_eV": {"r²SCAN+rVV10": 6.76, "HSE06-D3(BJ)": 8.2}, "band_edges_from_the_vacuum_eV": {"r²SCAN+rVV10": {"highest_filled": -10.18, "lowest_empty": -3.42}, "HSE06-D3(BJ)": {"highest_filled": -11.37, "lowest_empty": -3.17}}, "dipole_e_Å": 0.0, "positions_Å": "Al16 10.92 3.88 14.53; F100 12.66 4.09 14.42; F101 10.80 5.52 15.13; F102 10.51 4.20 12.88; F103 9.29 3.56 15.10; F104 11.20 2.14 14.41"}, {"state": "the surface with 2 SCH₃ on its Al atom and 2 F fewer", "formula": "Al₄₈C₂H₆S₂F₁₄₂", "other_starts_relaxed_by_dft_lie_higher_by_eV": [0.04, 0.21, 0.22], "bonded_neighbours_Å": {"Al16": "F101 1.80, F99 1.81, F176 1.83, F100 1.87, S191 2.32, S196 2.52"}, "bonds_that_tie_it_to_the_surface_Å": {"Al16": [1.8, 1.81, 1.83, 1.87]}, "ligands'_bonds_to_metal_atoms_Å": ["SCH₃: S191–Al15 2.34, S191–Al16 2.32", "SCH₃: S196–Al16 2.52, S196–Al18 2.35"], "rise_from_its_starting_place_Å": 0.24, "bader_charges_e": {"Al16": 2.57, "S191": -0.87, "S196": -0.82, "sum over the ligands": -1.45}, "gap_eV": {"r²SCAN+rVV10": 4.72, "HSE06-D3(BJ)": 5.57}, "dipole_e_Å": 0.87}, {"state": "the surface with 3 SCH₃ on its Al atom and 3 F fewer", "formula": "Al₄₈C₃H₉S₃F₁₄₁", "other_starts_relaxed_by_dft_lie_higher_by_eV": [0.13, 0.18, 0.97, 0.97, 1.12, 1.12], "bonded_neighbours_Å": {"Al16": "F180 1.82, F102 1.82, S200 2.24, S195 2.37, S190 2.44"}, "bonds_that_tie_it_to_the_surface_Å": {"Al16": [1.82, 1.82]}, "ligands'_bonds_to_metal_atoms_Å": ["SCH₃: S190–Al16 2.44, S190–Al18 2.37", "SCH₃: S195–Al16 2.37, S195–Al45 2.36", "SCH₃: S200–Al15 2.50, S200–Al16 2.24"], "rise_from_its_starting_place_Å": 1.06, "bader_charges_e": {"Al16": 2.46, "S190": -0.84, "S195": -0.86, "S200": -0.84, "sum over the ligands": -2.17}, "gap_eV": {"r²SCAN+rVV10": 5.04, "HSE06-D3(BJ)": 5.85}, "band_edges_from_the_vacuum_eV": {"r²SCAN+rVV10": {"highest_filled": -7.3, "lowest_empty": -2.27}, "HSE06-D3(BJ)": {"highest_filled": -7.88, "lowest_empty": -2.03}}, "dipole_e_Å": 1.57, "positions_Å": "Al15 11.07 7.33 14.91; Al16 11.75 3.32 15.59; Al18 10.91 0.39 14.84; Al45 14.50 3.84 14.77; F102 11.36 2.08 14.31; F180 12.79 4.05 14.29; S190 11.03 1.43 16.96; C191 9.33 1.69 17.61; H192 9.42 2.08 18.62; H193 8.76 2.39 17.00; H194 8.85 0.72 17.65; S195 13.57 4.06 16.93; C196 14.35 2.72 17.90; H197 15.35 2.51 17.51; H198 14.43 3.07 18.92; H199 13.74 1.82 17.87; S200 10.35 5.06 15.66; C201 10.12 5.30 17.46; H202 11.05 5.62 17.91; H203 9.37 6.08 17.59; H204 9.75 4.38 17.88"}, {"state": "CH₃SH", "formula": "CH₄S", "bonded_neighbours_Å": {"H1": "S2 1.34"}, "bader_charges_e": {"H1": -0.06, "S2": 0.02}}, {"state": "HF", "formula": "HF", "bonded_neighbours_Å": {"H1": "F2 0.92"}, "bader_charges_e": {"H1": 0.72, "F2": -0.72}}, {"state": "the surface without its Al atom and 3 F", "formula": "Al₄₇F₁₄₁", "other_starts_relaxed_by_dft_lie_higher_by_eV": [0.11, 0.18, 0.31], "bonded_neighbours_Å": {"F100": "Al14 1.70", "F101": "Al17 1.64", "Al35": "F176 1.64, F146 1.74, F91 1.78, F103 1.85, F141 1.87", "Al15": "F174 1.64, F98 1.77, F97 1.80, F99 1.82, F137 1.84", "Al17": "F101 1.64, F60 1.76, F114 1.81, F64 1.83, F102 1.83", "Al44": "F179 1.64, F171 1.72, F166 1.77, F167 1.85, F172 1.88", "F99": "Al43 1.78, Al15 1.82", "Al43": "F170 1.73, F168 1.75, F172 1.76, F169 1.77, F99 1.78"}, "gap_eV": {"r²SCAN+rVV10": 6.02, "HSE06-D3(BJ)": 7.42}, "dipole_e_Å": 0.46, "positions_Å": "Al15 11.12 7.30 14.75; Al17 10.87 0.34 14.80; Al35 7.53 3.87 14.70; Al43 14.56 7.33 14.50; Al44 14.53 3.80 14.86; F99 12.89 7.02 15.03; F100 10.51 4.28 12.85; F101 11.01 1.89 15.33"}, {"state": "Al(SCH₃)₃", "formula": "AlC₃H₉S₃", "other_starts_relaxed_by_dft_lie_higher_by_eV": [0.11], "bonded_neighbours_Å": {"Al1": "S2 2.17, S12 2.17, S7 2.17"}, "bader_charges_e": {"Al1": 2.28, "S2": -0.81, "S7": -0.81, "S12": -0.81}, "homo_lumo_gap_eV": {"r²SCAN+rVV10": 5.1, "HSE06-D3(BJ)": 5.61}, "positions_Å": "Al1 9.49 7.99 10.30; S2 10.50 7.75 8.40; C3 9.06 7.65 7.27; H4 9.46 7.49 6.27; H5 8.41 6.81 7.53; H6 8.49 8.57 7.29; S7 7.32 8.05 10.38; C8 7.06 8.27 12.18; H9 5.98 8.32 12.33; H10 7.46 7.43 12.74; H11 7.51 9.19 12.53; S12 10.64 8.19 12.13; C13 12.34 8.09 11.45; H14 13.02 8.14 12.30; H15 12.50 7.15 10.93; H16 12.54 8.92 10.78"}, {"state": "AlF₃", "formula": "AlF₃", "bonded_neighbours_Å": {"Al1": "F4 1.63, F3 1.63, F2 1.63"}, "bader_charges_e": {"Al1": 2.6, "F4": -0.87}}, {"state": "the surface without its Al atom and 3 F, with its other metal atoms free to change sites", "formula": "Al₄₇F₁₄₁", "other_starts_relaxed_by_dft_lie_higher_by_eV": [0.34, 0.46, 0.76, 0.89], "bonded_neighbours_Å": {"Al44": "F101 1.77, F100 1.78, F99 1.81, F91 1.90, F102 1.93, F142 1.97", "F102": "Al17 1.89, Al44 1.93", "F99": "Al44 1.81, Al15 1.90", "F100": "Al44 1.78, Al14 1.80", "F101": "Al44 1.77, Al35 1.84", "Al35": "F177 1.63, F175 1.81, F104 1.82, F178 1.83, F101 1.84", "Al16": "F136 1.76, F149 1.78, F105 1.80, F178 1.82, F104 1.82, F103 1.83", "Al33": "F171 1.63, F148 1.77, F147 1.80, F172 1.81, F166 1.89"}, "gap_eV": {"r²SCAN+rVV10": 6.68, "HSE06-D3(BJ)": 8.1}, "dipole_e_Å": 0.27}]}, "run_times": ["r²SCAN+rVV10 relaxation in our DFT code, with the learned potential PET-MAD choosing the steps, 21 runs (188 to 204 atoms): 57 to 514 s each on 16 vCPUs (AMD EPYC, AMD EPYC 9755, Intel Xeon, Intel Xeon 6975P-C).", "r²SCAN+rVV10 single point in our DFT code, with a search for lower electronic states, 21 runs (188 to 204 atoms): 75 to 474 s each on 16 vCPUs (AMD EPYC, AMD EPYC 9755, Intel Xeon, Intel Xeon 6975P-C).", "search for low forms with the learned potential PET-MAD and D3(BJ), 7 runs (188 to 204 atoms): 1,952 to 7,490 s each on 16 vCPUs (AMD EPYC, Intel Xeon).", "search for low forms with the learned potential PET-MAD and D3(BJ), 3 runs (188 to 192 atoms): 2,976 to 3,801 s each on 32 vCPUs (AMD EPYC).", "rev-vdW-DF2 single point in our DFT code, with a search for lower electronic states, 5 runs (188 to 204 atoms): 57 to 241 s each on 16 vCPUs (AMD EPYC, AMD EPYC 9755, Intel Xeon).", "RPBE single point in our DFT code, with a search for lower electronic states, 5 runs (188 to 204 atoms): 40 to 109 s each on 16 vCPUs (AMD EPYC, AMD EPYC 9755).", "HSE06-D3(BJ) single point in our DFT code, with a search for lower electronic states, 2 runs (188 to 192 atoms): 16 to 24 s each on one H200.", "ωB97M-V single point in our DFT code, with a search for lower electronic states, 2 runs (188 to 192 atoms): 45 to 52 s each on one H200.", "HSE06-D3(BJ) single point in our DFT code, with a search for lower electronic states, 3 runs (188 to 204 atoms): 23 to 29 s each on one H100.", "ωB97M-V single point in our DFT code, with a search for lower electronic states, 3 runs (188 to 204 atoms): 46 to 66 s each on one H100.", "search for a molecule's low forms with the learned potential OrbMol-v2, 4 runs (2 to 16 atoms): 11 to 67 s each on 8 vCPUs (AMD EPYC).", "r²SCAN+rVV10 relaxation of a molecule in our DFT code, with the learned potential OrbMol-v2 choosing the steps, 5 runs (2 to 16 atoms): 12 to 89 s each on 16 vCPUs (AMD EPYC, Intel Xeon).", "r²SCAN+rVV10 single point of a molecule in our DFT code, with a search for lower electronic states, 4 runs (2 to 16 atoms): 29 to 91 s each on 8 vCPUs (AMD EPYC).", "rev-vdW-DF2 single point of a molecule in our DFT code, with a search for lower electronic states, 4 runs (2 to 16 atoms): 18 to 58 s each on 8 vCPUs (AMD EPYC).", "RPBE single point of a molecule in our DFT code, with a search for lower electronic states, 4 runs (2 to 16 atoms): 9 to 31 s each on 8 vCPUs (AMD EPYC).", "HSE06-D3(BJ) single point of a molecule in our DFT code, with a search for lower electronic states, 3 runs (2 to 6 atoms): 19 to 25 s each on 8 vCPUs (AMD EPYC).", "ωB97M-V single point of a molecule in our DFT code, with a search for lower electronic states, 3 runs (2 to 6 atoms): 63 to 85 s each on 8 vCPUs (AMD EPYC).", "a run of our DFT code that needed more memory (16 atoms): 75 s on 8 vCPUs (AMD EPYC).", "r²SCAN+rVV10 single point of a molecule in our DFT code, with a search for lower electronic states (16 atoms): 36 s on 16 vCPUs (AMD EPYC).", "HSE06-D3(BJ) single point of a molecule in our DFT code, with a search for lower electronic states (16 atoms): 36 s on 16 vCPUs (AMD EPYC).", "ωB97M-V single point of a molecule in our DFT code, with a search for lower electronic states (16 atoms): 154 s on 16 vCPUs (AMD EPYC).", "r²SCAN+rVV10 single point of the bulk crystal in our DFT code, with a search for lower electronic states (8 atoms): 4 s on 16 vCPUs (AMD EPYC).", "rev-vdW-DF2 single point of the bulk crystal in our DFT code, with a search for lower electronic states (8 atoms): 4 s on 16 vCPUs (AMD EPYC).", "RPBE single point of the bulk crystal in our DFT code, with a search for lower electronic states (8 atoms): 3 s on 16 vCPUs (AMD EPYC).", "HSE06-D3(BJ) single point of the bulk crystal in our DFT code, with a search for lower electronic states (8 atoms): 42 s on 16 vCPUs (AMD EPYC).", "ωB97M-V single point of the bulk crystal in our DFT code, with a search for lower electronic states (8 atoms): 23 s on one H200."]}